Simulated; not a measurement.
{"formula": "Ga3AlSb4", "space_group": "P-43m", "property": "electric field gradients and quadrupole couplings", "method": {"name": "r²SCAN+rVV10", "program": "dft", "known_error": "In our tests on 74 crystals, 83 quadrupole couplings of various elements lay typically 10% from the measured ones, and within 25% four times in five, though small ones can be far off."}, "notes": ["The gradients are for atoms at rest. Vzz is the tensor's principal value of largest size. A coupling is the size of eQVzz/h, for the isotope's tabulated quadrupole moment Q (Stone, IAEA, INDC(NDS)-0833, 2021).", "Spin–orbit coupling is left out, which can move the gradients at and beside Sb. In our tests it moved some heavy elements' by next to nothing, and Bi's in Bi₂Se₃ by over half.", "The remaining notes are on the crystal's structure and ground state.", "Without spin–orbit coupling, a narrow gap in r²SCAN+rVV10 of a compound of Sb, Te, Hg or Tl can be too wide as well as too narrow.", "With spin–orbit coupling a gap in r²SCAN+rVV10 is usually too narrow, so it needn't be nearer the real one than the gap without."], "structure": {"cell": {"a": 6.119}, "sites": [["Ga", "3c", 0, 0.5, 0.5], ["Al", "1a", 0, 0, 0], ["Sb", "4e", 0.2507, 0.2507, 0.2507]], "relaxed_in": "r²SCAN+rVV10", "starting_structure": "an ordered model of a disordered alloy, made by putting other elements into a structure from the Materials Project or the Crystallography Open Database and relaxing it with the learned potential PET-OMat"}, "values": {"sites": {"Ga": {"Vzz_1e21_V_per_m2": 0.018, "asymmetry": 0.0, "isotope": "69Ga", "quadrupole_coupling_size_MHz": 0.075, "highest_NQR_line_MHz": 0.037}, "Al": {"Vzz_1e21_V_per_m2": 0.0}, "Sb": {"Vzz_1e21_V_per_m2": -6.44, "asymmetry": 0.0, "Vzz_axis": "along ⟨111⟩ (towards a neighbouring Al)", "isotope": "121Sb", "quadrupole_coupling_size_MHz": 84.6, "highest_NQR_line_MHz": 25.4}}}, "ground_state": {"method": "r²SCAN+rVV10", "program": "dft", "energy_above_hull_meV_per_atom": 2, "magnetic_order": "none"}, "notes_on_the_results": {"notes": ["Among the atoms of Sb, Vzz lies along 4 different directions.", "By Löwdin's projections, Sb's p orbital along the axis of Vzz holds 1.18 electrons, and the two across it 1.12 each on average. These counts move charge from anions to cations, so they compare only between sites with like neighbours, and to about 0.03 electron. In our tests an imbalance of under 0.2 electron followed the gradient poorly."]}, "run_times": {"this_property": ["r²SCAN+rVV10 single point with electric field gradients (8 atoms, 256 k-points): 8 s on 4 vCPUs (AMD EPYC).", "r²SCAN+rVV10 single point (8 atoms, 256 k-points): 12 s on 4 vCPUs (AMD EPYC).", "Together these used 80 vCPU-seconds."]}}